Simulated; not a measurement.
{"material": "amorphous Hf₇₀Zr₁₉Nb₁₁ oxide", "nominal_atomic_percent": {"Hf": 22.91, "Nb": 3.6, "O": 67.27, "Zr": 6.22}, "how_its_cells_were_made": "The learned potential PET-MAD-S 1.6 cooled 6 melts of about 100 atoms (starting temperature 4100 to 4300 K) at 89 to 96 K/ps, with its pressure corrected to DFT's, to 45% of their starting temperature, and then to 300 K in a few ps. VASP, in r²SCAN+rVV10 without spin, then relaxed each glass's atoms and volume at 0 K. Springs kept the hot anions from pairing. So fast a quench leaves more disorder than a real glass has, and the composition may really crystallise or unmix.", "cell": "Number 4 of 6. One cell's values scatter about the glass's.", "atoms_in_the_cell": {"Hf": 23, "Nb": 2, "O": 65, "Zr": 7}, "structure": {"method": "A learned potential's quench, last relaxed in r²SCAN+rVV10 by our DFT code.", "cubic_cell_side_angstrom": 10.474, "positions_angstrom": {"Hf": [[4.69, 9.78, 7.5], [7.64, 0.4, 9.16], [8.54, 9.39, 4.11], [9.76, 0.08, 6.83], [1.75, 4.81, 6.52], [7.91, 3.7, 2.88], [6.38, 1.63, 5.93], [4.97, 5.05, 0.76], [2.81, 0.21, 2.43], [2.96, 1.66, 6.23], [0.34, 2.27, 3.93], [10.22, 7.9, 8.58], [1.85, 0.26, 9.28], [7.31, 7.45, 6.8], [7.02, 6.85, 2.73], [8.53, 4.5, 6.0], [3.1, 6.49, 3.58], [9.93, 2.86, 8.54], [10.04, 6.37, 4.13], [5.4, 9.0, 4.37], [6.28, 0.35, 1.71], [0.16, 5.41, 0.86], [2.25, 2.88, 1.02]], "Nb": [[2.58, 6.84, 9.06], [5.64, 7.89, 9.87]], "O": [[1.9, 5.54, 10.28], [0.02, 8.39, 4.37], [8.01, 10.41, 0.66], [6.27, 4.04, 10.07], [10.46, 3.94, 6.89], [1.68, 8.52, 9.29], [2.13, 8.83, 2.65], [4.07, 5.17, 4.87], [8.47, 6.93, 8.53], [3.42, 8.13, 4.85], [9.93, 4.54, 9.65], [8.46, 1.52, 7.41], [10.18, 7.34, 0.16], [8.09, 5.52, 3.86], [3.36, 6.05, 7.49], [6.28, 2.32, 2.55], [1.79, 3.03, 5.17], [6.01, 6.29, 8.36], [6.61, 6.6, 0.58], [4.99, 7.29, 3.1], [8.74, 1.99, 9.94], [5.99, 1.2, 10.32], [4.68, 10.36, 2.97], [7.17, 7.81, 4.63], [8.99, 7.51, 2.67], [9.23, 6.41, 6.0], [9.38, 9.81, 8.78], [8.19, 4.08, 7.96], [5.4, 9.22, 0.59], [6.09, 4.85, 2.51], [2.99, 0.78, 0.47], [6.93, 9.11, 2.7], [6.66, 8.97, 8.64], [4.11, 6.63, 10.43], [9.65, 10.06, 2.54], [3.57, 1.17, 8.39], [0.82, 1.28, 7.68], [7.37, 3.13, 4.93], [2.68, 9.99, 6.98], [3.14, 3.53, 7.26], [0.99, 6.35, 7.95], [3.82, 3.56, 10.37], [3.53, 4.89, 2.27], [1.12, 1.43, 2.25], [0.48, 8.88, 6.9], [5.78, 3.27, 7.44], [6.74, 5.59, 6.06], [9.15, 2.18, 2.56], [0.63, 10.03, 0.43], [8.4, 9.17, 6.3], [4.69, 0.27, 5.72], [2.14, 0.51, 4.53], [0.9, 2.1, 10.06], [1.53, 6.09, 4.96], [4.05, 8.35, 8.78], [0.98, 6.52, 2.49], [4.64, 2.57, 5.25], [9.85, 4.06, 4.31], [5.52, 8.36, 6.37], [6.07, 0.81, 7.81], [9.9, 0.75, 4.94], [7.01, 0.2, 4.65], [3.44, 2.3, 2.59], [8.58, 4.91, 1.28], [0.84, 3.88, 1.94]], "Zr": [[0.24, 8.5, 1.83], [5.04, 2.47, 9.13], [5.01, 5.02, 6.83], [9.79, 1.02, 1.01], [1.76, 9.11, 5.28], [7.89, 5.22, 9.6], [4.69, 3.52, 3.51]]}}, "density": {"method": "The volume that VASP's r²SCAN+rVV10 gave after the learned potential's quench.", "known_error": "It was 4% from the measured density (root mean square) in 45 oxide glasses and dense films.", "g_per_cm3": 8.63}, "thermal_conductivity": {"method": "Calculated by the harmonic theory of Allen and Feldman, in r²SCAN+rVV10 without spin, by our plane-wave PAW DFT code. That relaxed the cell's atoms again at its volume, to 0.003 eV/Å, and found its force constants by perturbation theory, at 500 eV and Γ. They were interpolated to 4×4×4 wavevectors, with the long-ranged forces of the Born charges. A mode's diffusivity sums its couplings to the others by the heat flux, and we gave that sum's delta function a Gaussian's standard deviation of 1.2 meV, which is four spacings of the lower half of the modes. The modes have Bose–Einstein statistics, and the structure is frozen at every temperature. Anharmonicity, the long free paths of sound waves, any electrons' heat and a film's interfaces are left out.", "known_error": "It usually reads low, and it failed its check on films. For about 55 bulk oxide glasses at room temperature, it gave a median 0.8 of the measured value, and 0.65 to 1.1 for eight in ten. About a quarter of those were measured as diffusivities, which we multiplied by our own heat capacities. For 19 oxide and nitride films the median was 0.8 too, but that range was 0.5 to 1.6, and it predicted the changes between one laboratory's films no better than assuming none. In–Zn and In–Ga–Zn oxides read 0.45 to 0.75, and no oxide of Hf or Zr could be checked. Other temperatures are nearly unchecked, and the cold values can be much lower still, as Si₃N₄'s was at 100 K.", "at_300_k_w_per_m_k": 0.925, "along_x_y_and_z_at_300_k_w_per_m_k": [0.961, 0.913, 0.9], "by_temperature_w_per_m_k": {"100 K": 0.433, "150 K": 0.613, "200 K": 0.751, "250 K": 0.852, "300 K": 0.925, "400 K": 1.02, "500 K": 1.07, "600 K": 1.1}}, "dielectric_response": {"method": "Perturbation theory in r²SCAN+rVV10 by our DFT code, on a shifted 2×2×2 mesh, with the ions' part from the harmonic modes at Γ. One soft mode can dominate that part in a cell.", "known_error": "These weren't themselves checked against measurements. In 356 oxide cells both constants were a median 2% above those of a method in VASP, whose static constant erred by about 25% against measured oxides. That one was 1.6 to 1.8 times too high for five of nine films with much La or Zr, and only 0.4 to 0.6 of the four highest measured constants, those of Nb₂O₅, SrTa₂O₆, LaLuO₃ and a bismuth borate.", "electronic_dielectric_constant": 4.72, "static_dielectric_constant": 24.2, "mean_born_charges_e": {"Hf": 5.16, "Nb": 5.76, "O": -2.56, "Zr": 5.15}}, "run_times": ["r²SCAN+rVV10 relaxation, perturbation theory with a field and Allen–Feldman sums in our DFT code (97 atoms): 637 s on 16 vCPUs (AMD EPYC)."]}